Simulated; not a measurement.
{"formula": "MnSn2", "space_group": "I4/mcm", "property": "a calculation that gave no result", "of": "relaxed structure and ground state", "method": {"name": "OFR2", "program": "VASP 6.6.1", "in_general": "The crystal is relaxed with density functional theory in VASP, a plane-wave PAW code, using OFR2, a meta-GGA functional that takes the density's Laplacian in place of the orbitals' kinetic energy, with spin. DFT starts from a learned potential's guess (PET-MAD or PET-OMat) where that lies near the starting structure, and from the starting structure too where the guess goes far. A few collinear magnetic orders are tried wherever a moment survives, and the relaxation keeps the starting symmetry unless such an order lowers it. All this is at 0 K, for perfectly ordered crystals, without zero-point energy, spin–orbit coupling, a Hubbard U or long-range dispersion forces. VASP gives the energies, forces and stresses, and our own optimiser moves the atoms and the cell, with the stress corrected for the finite cutoff. In our tests 14 of 17 magnets with up to four atoms gave a result, for 4 to 38 core-hours each, and most larger ones hadn't after three hours on 16 CPUs. Its stress missed its energy's slope by enough to move the volumes of elemental H, Mn and Fe by 4 to 5%, and its forces on Zr were noisy by up to 0.08 eV/Å. Two elements that it doesn't take here converged in it to energies that seem too low by over 0.1 eV per atom, and a compound could do the same."}, "notes": ["Its times may leave out other runs that it had begun."], "structure": {"relaxed_in": null, "starting_structure": "a measured one from the Crystallography Open Database", "before_relaxation": {"space_group": "I4/mcm", "cell": {"a": 6.644, "c": 5.421}, "sites": [["Mn", "4a", 0, 0, 0.25], ["Sn", "8h", 0.1614, 0.6614, 0]]}}, "notes_on_the_results": {"notes": ["The electrons did not reach self-consistency."]}, "run_times": {"this_calculation": ["VASP, OFR2 single point (6 atoms, 45 k-points, spin-polarised, light settings): 3.0 min on 4 vCPUs (Intel Xeon).", "The learned potential PET-OMat, finite-difference Hessian to precondition DFT's relaxation (6 atoms): 12 s on 4 vCPUs (AMD EPYC).", "VASP, OFR2 relaxation, with its SCF unconverged, 2 runs (6 atoms, 192 k-points, spin-polarised): 61 to 72 min each on 16 vCPUs (Intel Xeon).", "VASP, check of an input that wasn't run, unfinished: 2 s on 16 vCPUs (Intel Xeon).", "Together these used 36 vCPU-hours."]}}